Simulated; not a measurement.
{"formula": "In3AsSe3", "space_group": "Pmn2_1", "property": "Raman spectrum", "method": {"name": "harmonic modes at Γ, from force constants by displacements in r²SCAN+rVV10, and Born charges and Raman tensors by perturbation theory in r²SCAN, with Placzek's formula for a powder's areas at 532 nm and 300 K, off resonance", "program": "The DFT code, with our own scripts for the modes, their symmetries and their areas", "known_error": "In our tests on 40 insulators, half of 110 measured Raman lines were met within 1.4%, and nine in ten within 7%."}, "notes": ["Strongest means of largest area. Widths aren't calculated, and a narrow line may stand taller.", "Only a few kinds of bond are examined in naming a mode's motion, so it may also stretch others.", "Polar modes are given at their transverse frequencies, with only the Raman area that is scattered within about 15 cm⁻¹ of those. Their longitudinal and oblique waves scatter at other frequencies, and are left out of the lines, the total and the shares.", "Stability away from Γ wasn't calculated."], "caution": "Some of these results are doubtful; see the notes after them.", "values": {"lines_allowed_by_symmetry": 39, "strongest_line_cm-1": null, "strongest_line_percent_of_area": null, "strongest_line_efficiency_1e-9_per_cm_per_sr": null, "total_efficiency_1e-9_per_cm_per_sr": null, "lines": [{"frequency_cm-1": 16, "symmetry": "B1", "area_percent_of_strongest": null, "kinetic_energy_and_motion": "In 60%, Se 31%"}, {"frequency_cm-1": 28, "symmetry": "A1", "area_percent_of_strongest": null, "kinetic_energy_and_motion": "In 55%, Se 37%"}, {"frequency_cm-1": 28, "symmetry": "A2", "area_percent_of_strongest": null, "kinetic_energy_and_motion": "Se 89%"}, {"frequency_cm-1": 32, "symmetry": "B1", "area_percent_of_strongest": null, "kinetic_energy_and_motion": "Se 89%"}, {"frequency_cm-1": 36, "symmetry": "A2", "area_percent_of_strongest": null, "kinetic_energy_and_motion": "In 55%, Se 38%"}, {"frequency_cm-1": 46, "symmetry": "B2", "area_percent_of_strongest": null, "kinetic_energy_and_motion": "In 56%, Se 38%"}, {"frequency_cm-1": 50, "symmetry": "A2", "area_percent_of_strongest": null, "kinetic_energy_and_motion": "In 70%, As 24%"}, {"frequency_cm-1": 52, "symmetry": "B1", "area_percent_of_strongest": null, "kinetic_energy_and_motion": "In 69%, As 16%, Se 15%"}, {"frequency_cm-1": 54, "symmetry": "A2", "area_percent_of_strongest": null, "kinetic_energy_and_motion": "In 73%, Se 26%"}, {"frequency_cm-1": 56, "symmetry": "A1", "area_percent_of_strongest": null, "kinetic_energy_and_motion": "In 66%, Se 22%"}, {"frequency_cm-1": 58, "symmetry": "B2", "area_percent_of_strongest": null, "kinetic_energy_and_motion": "In 50%, Se 43%"}, {"frequency_cm-1": 67, "symmetry": "A1", "area_percent_of_strongest": null, "kinetic_energy_and_motion": "In 63%, Se 25%"}, {"frequency_cm-1": 79, "symmetry": "B2", "area_percent_of_strongest": null, "kinetic_energy_and_motion": "Se 54%, In 45%"}, {"frequency_cm-1": 83, "symmetry": "A1", "area_percent_of_strongest": null, "kinetic_energy_and_motion": "In 49%, Se 48%"}, {"frequency_cm-1": 88, "symmetry": "B2", "area_percent_of_strongest": null, "kinetic_energy_and_motion": "In 61%, Se 31%"}, {"frequency_cm-1": 91, "symmetry": "A1", "area_percent_of_strongest": null, "kinetic_energy_and_motion": "In 56%, Se 38%"}, {"frequency_cm-1": 130, "symmetry": "A1", "area_percent_of_strongest": null, "kinetic_energy_and_motion": "Se 92%"}, {"frequency_cm-1": 133, "symmetry": "B2", "area_percent_of_strongest": null, "kinetic_energy_and_motion": "Se 50%, In 38%"}, {"frequency_cm-1": 165, "symmetry": "A1", "area_percent_of_strongest": null, "kinetic_energy_and_motion": "Se 57%, In 31%; stretches In–Se"}, {"frequency_cm-1": 167, "symmetry": "B1", "area_percent_of_strongest": null, "kinetic_energy_and_motion": "Se 62%, In 38%; stretches In–Se"}, {"frequency_cm-1": 170, "symmetry": "B2", "area_percent_of_strongest": null, "kinetic_energy_and_motion": "In 69%, Se 26%"}, {"frequency_cm-1": 172, "symmetry": "B1", "area_percent_of_strongest": null, "kinetic_energy_and_motion": "Se 67%, In 33%; stretches In–Se"}, {"frequency_cm-1": 172, "symmetry": "A2", "area_percent_of_strongest": null, "kinetic_energy_and_motion": "Se 67%, In 33%; stretches In–Se"}, {"frequency_cm-1": 174, "symmetry": "A2", "area_percent_of_strongest": null, "kinetic_energy_and_motion": "Se 73%, In 27%; stretches In–Se"}, {"frequency_cm-1": 176, "symmetry": "B2", "area_percent_of_strongest": null, "kinetic_energy_and_motion": "Se 77%, In 23%; stretches In–Se"}, {"frequency_cm-1": 192, "symmetry": "B2", "area_percent_of_strongest": null, "kinetic_energy_and_motion": "Se 63%, As 21%, In 15%; stretches In–Se"}, {"frequency_cm-1": 198, "symmetry": "A1", "area_percent_of_strongest": null, "kinetic_energy_and_motion": "Se 65%, In 35%; stretches In–Se"}, {"frequency_cm-1": 201, "symmetry": "B2", "area_percent_of_strongest": null, "kinetic_energy_and_motion": "Se 47%, In 36%, As 17%; stretches In–Se"}, {"frequency_cm-1": 205, "symmetry": "A1", "area_percent_of_strongest": null, "kinetic_energy_and_motion": "Se 62%, In 33%; stretches In–Se"}, {"frequency_cm-1": 212, "symmetry": "A1", "area_percent_of_strongest": null, "kinetic_energy_and_motion": "As 61%, In 33%; stretches In–As"}, {"frequency_cm-1": 217, "symmetry": "B2", "area_percent_of_strongest": null, "kinetic_energy_and_motion": "As 41%, In 31%, Se 28%; stretches In–Se and In–As"}, {"frequency_cm-1": 223, "symmetry": "B1", "area_percent_of_strongest": null, "kinetic_energy_and_motion": "As 63%, In 37%; stretches In–As"}, {"frequency_cm-1": 225, "symmetry": "A2", "area_percent_of_strongest": null, "kinetic_energy_and_motion": "As 67%, In 33%; stretches In–As"}, {"frequency_cm-1": 228, "symmetry": "B2", "area_percent_of_strongest": null, "kinetic_energy_and_motion": "In 37%, As 34%, Se 29%; stretches In–As and In–Se"}, {"frequency_cm-1": 230, "symmetry": "A1", "area_percent_of_strongest": null, "kinetic_energy_and_motion": "In 45%, Se 41%; stretches In–Se"}, {"frequency_cm-1": 234, "symmetry": "B2", "area_percent_of_strongest": null, "kinetic_energy_and_motion": "Se 53%, In 45%; stretches In–Se"}, {"frequency_cm-1": 236, "symmetry": "A1", "area_percent_of_strongest": null, "kinetic_energy_and_motion": "As 55%, In 32%; stretches In–As"}, {"frequency_cm-1": 244, "symmetry": "B2", "area_percent_of_strongest": null, "kinetic_energy_and_motion": "In 41%, As 34%, Se 25%; stretches In–As and In–Se"}, {"frequency_cm-1": 247, "symmetry": "A1", "area_percent_of_strongest": null, "kinetic_energy_and_motion": "Se 60%, In 40%; stretches In–Se"}], "optical_modes_by_where_symmetry_allows_them": {"Raman": "7A2", "Raman and infrared": "13A1 + 6B1 + 13B2"}, "mean_electronic_permittivity": 7.93}, "structure": {"cell": {"a": 4.159, "b": 16.59, "c": 5.913}, "sites": [["In", "2a", 0, 0.0657, 0], ["In", "2a", 0, 0.3004, 0.0016], ["In", "2a", 0, 0.566, 0.0095], ["As", "2a", 0, 0.433, 0.2455], ["Se", "2a", 0, 0.1826, 0.2727], ["Se", "2a", 0, 0.7041, 0.2231], ["Se", "2a", 0, 0.9282, 0.2207]], "relaxed_in": "r²SCAN+rVV10", "starting_structure": "a calculated one from the Alexandria database"}, "ground_state": {"method": "r²SCAN+rVV10", "program": "dft", "energy_above_hull_meV_per_atom": 18, "magnetic_order": "none"}, "notes_on_the_results": {"notes": ["In r²SCAN+rVV10 the least direct gap is only 0.52 eV, under our limit of 0.7 eV, below which a response of third order depends strongly on the gap, and may not be converged. So the lines' areas are unsettled, and nothing that rests on them counts as a value.", "Its lines under 50 cm⁻¹ aren't counted among the strongest, in the shares or in the efficiencies. They lie close to the laser's own line, and their areas go nearly as the inverse square of an unsure frequency. As calculated, and in percent of the strongest line above 50 cm⁻¹, those areas are under 1 at 16, under 1 at 28, 2 at 28, 63 at 32, under 1 at 36, 13 at 46 and under 1 at 50 cm⁻¹.", "By the unsettled areas, the line of largest area above 50 cm⁻¹, at 130 cm⁻¹ and of symmetry A1, has an efficiency of 4542 × 10⁻⁹ per cm and steradian, and 26% of the area of all the transverse lines above 50 cm⁻¹. Together, they have 17207 × 10⁻⁹ per cm and steradian.", "In the vibration at 130 cm⁻¹, with the largest move of an atom taken as 0.1 Å, the first-order changes of length include 0.00 to +0.05 Å for In–Se (2.52 to 2.66 Å long, and changing most at 2.66).", "For the three strongest lines above 50 cm⁻¹ by the unsettled areas, the sites with at least 15% of the kinetic energy are: Se3 (75%) and Se1 (16%) in the A1 line at 130 cm⁻¹; Se2 (40%) and In3 (28%) in the A1 line at 83 cm⁻¹; In2 (28%), In1 (27%) and Se1 (15%) in the A1 line at 91 cm⁻¹. An element's sites are numbered in the structure's order.", "With a least direct gap of only 0.52 eV in r²SCAN+rVV10, the Raman strengths are rough, and in our test a gap of 1.2 eV gave ZnO the wrong strongest line. They grow fast as a gap narrows, so any error in the gap shows in them, and a laser of 2.33 eV that is near the real gap, or above it, gives other strengths, by resonance.", "The lowest frequency is too near zero to tell whether the crystal would distort, since for such a vibration a real one under 20 cm⁻¹ can't be told from an imaginary one.", "The remaining notes are on the crystal's structure and ground state.", "At its size, the gap in r²SCAN+rVV10 is typically 20 to 40% too narrow, by our tests, and can be under half the real one."]}, "run_times": {"this_property": ["r²SCAN+rVV10 finite-difference Γ-point phonons with their ground state (14 atoms, 100 k-points): 4.5 min on 16 vCPUs (AMD EPYC).", "r²SCAN DFPT permittivity and Born charges with their ground state (14 atoms, 100 k-points, further k-points of its own for the field's response): 3.4 min on 16 vCPUs (AMD EPYC).", "r²SCAN DFPT Raman tensors and χ⁽²⁾ with their ground state (14 atoms, 48 k-points, 312-point k-mesh for the density and further k-points of its own for the field's response): 11 min on 16 vCPUs (AMD EPYC).", "Together these used 5.0 vCPU-hours."]}}